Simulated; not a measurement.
{"property": "migration barrier of a dopant or an impurity", "host": "MoS2", "host_structure": "bulk 2H", "guest": "Cu", "defect": "interstitial Cu", "charge": 1, "unpaired_electrons": 0, "choice_of_charge": "A rough first look in r²SCAN tried the charges +2, +1 and 0, and set aside +2 and 0, for which it had no lowest form that held its carriers. This one was taken as the only one left. It needn't be the stable one at a given Fermi level.", "definition": "The highest point of the lowest path that was found on which the guest can travel without end in at least one direction, counted from the defect's lowest form (a form is a relaxed local minimum), at a fixed charge and spin. As for diffusion in equilibrium, the path needn't pass through that form, though a guest that starts there has to get out of it first. The guest may take a host atom's site while that atom stays beside it (within 3.3 Å for the lowest form, unless the path has a lower one, and about 4.7 Å on the way, or 0.3 Å more in the larger cell). It leaves out the energy to form the defect, and any trapping at others.", "method": "Plane-wave PAW DFT in our DFT code, on the host's measured lattice (Physical Review B 65, 092105, 2002), with the supercell fixed and all atoms free, but for one far atom in each layer, whose two coordinates along the layer were fixed to keep the layers in register. Forms were relaxed from many starts and joined by climbing-image elastic bands, in r²SCAN at 420 eV, in 72 sites with one mean-value k-point. The search then went on from its low forms and hops in 192 sites with one mean-value k-point. In all it took 79 relaxations and 36 bands in r²SCAN. r²SCAN's barrier is from single points on the deciding structures, at 520 eV with 2×2×2 k-points. HSE06's adds to each of those the change from r²SCAN to HSE06 in the 72-site cell, where both relaxed the forms and the bands. HSE06 had no search of its own. The barrier has no spin polarisation. Single points at 420 eV, with the searches' k-points, then tested the lowest form and the highest saddle against r²SCAN's triplet and, if that lay under 2.5 eV above, against a start with opposite spins. Warnings about magnetism can come from those. A charged cell has a uniform background, and no correction, which would nearly cancel in a barrier. There is no zero-point, thermal, spin–orbit or added dispersion term.", "known_errors": "Against measured barriers of interstitials, r²SCAN missed 13 in covalent semiconductors, mostly silicon, by 0.11 eV on average (at worst 0.75 too low); 5 of H, Li and He in TiO₂, SnO₂ and In₂O₃ by 0.42 eV on average (at worst 1.15 too low); and 10 loosely measured ones, most in nitrides, by 0.43 eV on average (at worst 1.15 too low). HSE06 did about as well. None was of a halogen or in HfO₂, ZrO₂ or Al₂O₃, and a measured barrier can include trapping or be along a harder direction. The search can miss a lower form or path. A second one, with other random starts and twice the effort, moved 3 of 97 barriers by over 0.1 eV. VASP, on the same structures, came within 0.02 eV of 18 r²SCAN barriers of closed-shell defects in hosts with a gap, on average, and 0.11 at worst.", "migration_barrier_eV": {"r2SCAN": 0.46, "HSE06": 0.38}, "r2SCAN_barrier_is_for_travel": "within the (0 0 1) plane", "directions": {"about": "These are r²SCAN's as relaxed, and those by extent count from form A. Directions and planes are in the conventional cell, and stand for their equivalents, which together may span more dimensions than one path does. All but the lowest had a lighter search, and so are upper bounds.", "r2SCAN_barriers_by_extent_of_travel_eV": {"within the (0 0 1) plane": 0.46}}, "path": {"about": "Structures and energies here are r²SCAN's as relaxed, before the final single points, and energies count from form A. A letter stands for all of a form's copies by symmetry, and a hop may be taken either way. Up to five of the lowest forms are listed, with those on the path. Other atoms than those named may lie well off their sites.", "forms": {"A": {"r2SCAN_energy_eV": 0.0, "is": "Cu between the sites. Nearest to the guest are 4 S at 2.12 to 2.24 Å."}, "B": {"r2SCAN_energy_eV": 0.3, "is": "Cu between the sites. Nearest to the guest are 6 S at 2.41 Å."}}, "hops": [{"hop": 1, "between": ["B", "A"], "largest_moves": "Cu by 1.9 Å", "r2SCAN_energies_along_it_eV": [0.3, 0.46, 0.37, 0.09, 0.0], "is_the_highest": true}], "a_sequence_of_hops_that_repeats": [1, 1], "at_the_highest_saddle": "Nearest to the guest are 3 S at 2.13 to 2.20 Å."}, "r2SCAN_as_relaxed_by_sites_in_the_supercell_eV": {"72": 0.48, "192": 0.46, "72, for the larger cell's form and saddle": 0.48}, "structures": {"about": "The cells are the host's measured ones. The atoms are those within 4.5 Å of the guest, in Å from it, as r²SCAN relaxed them. The saddle needn't lie beside the lowest form.", "space_group": "P6_3/mmc (194)", "conventional_cell_ang": [[3.169, 0.0, 0.0], [-1.585, 2.744, 0.0], [0.0, 0.0, 12.324]], "supercell_ang": [[12.676, 0.0, 0.0], [-6.338, 10.978, 0.0], [0.0, 0.0, 24.648]], "lowest_form": ["Cu 0.00 0.00 0.00", "S 0.00 0.00 2.12", "S 1.66 -0.95 -1.14", "S -1.66 -0.96 -1.14", "S 0.00 1.92 -1.14", "Mo 0.00 0.00 -2.69", "S -3.16 0.00 2.01", "S -1.58 -2.74 2.01", "S -1.58 2.74 2.01", "S 1.59 -2.74 2.01", "S 3.17 0.00 2.01", "S 1.58 2.74 2.01", "S 0.00 -3.66 -1.14", "S 3.18 1.84 -1.14", "S -3.18 1.84 -1.14", "Mo -1.61 -0.93 3.59", "Mo 0.00 1.86 3.59", "Mo 1.61 -0.93 3.59", "Mo 1.58 -2.76 -2.70", "Mo -1.58 -2.76 -2.71", "Mo 3.18 0.02 -2.70", "Mo -3.19 0.02 -2.71", "Mo -1.60 2.76 -2.71", "Mo 1.60 2.76 -2.71"], "highest_saddle": ["Cu 0.00 0.00 0.00", "S 0.93 -0.53 -1.85", "S -0.75 -1.46 1.46", "S 0.89 1.38 1.46", "S -2.23 -0.53 -1.74", "S -0.66 2.19 -1.74", "S -2.27 1.31 1.44", "Mo 0.89 -0.52 2.99", "S 2.48 -1.43 1.42", "Mo -0.68 -1.46 -3.34", "Mo 0.92 1.32 -3.34", "S 2.49 2.21 -1.74", "S -0.67 -3.26 -1.74", "Mo -0.70 2.24 3.01", "Mo -2.29 -0.51 3.01", "Mo -2.25 1.30 -3.30", "S -3.86 -1.43 1.43", "S -0.69 4.06 1.43", "Mo 2.53 -1.46 -3.31", "S 2.50 -3.27 -1.73", "S 4.09 -0.53 -1.73", "Mo -0.69 -3.29 2.99", "Mo 2.50 2.24 2.99"]}, "warnings_in_any_run_including_those_set_aside": {"cutoff_below_recommended": "The cutoff of 420 eV is below the recommended 500 eV.", "lost_moment": "An atom or the cell lost its initial magnetic moment.", "neb_end_point": "The last end point has a residual force of 0.0581 eV/Å, so the barrier from this end point is underestimated.", "barrier_in_doubt": "The path is highest at an end point, so it has no barrier, to the accuracy of force_tolerance."}, "run_times": ["a first look at one charge, with several r²SCAN relaxations side by side, in our DFT code (73 atoms): 263 s on 16 vCPUs (AMD EPYC).", "a stretch of the search, which is many r²SCAN relaxations and elastic bands, in our DFT code, 2 runs (73 to 193 atoms): 3,140 to 3,326 s each on 16 vCPUs (AMD EPYC).", "r²SCAN single point, in our DFT code, 2 runs (73 atoms): 19 to 23 s each on 16 vCPUs (AMD EPYC).", "r²SCAN single point, at the higher cutoff and on the finer mesh, in our DFT code, 2 runs (193 atoms): 255 to 290 s each on 16 vCPUs (AMD EPYC).", "relaxations in r²SCAN and then in HSE06, in our DFT code (73 atoms): 63 s on 16 vCPUs (AMD EPYC).", "elastic bands in r²SCAN and then in HSE06, with their ends' relaxations, in our DFT code (73 atoms): 324 s on 16 vCPUs (AMD EPYC).", "HSE06 single point, in our DFT code (73 atoms): 69 s on 16 vCPUs (AMD EPYC).", "r²SCAN single points that test a closed shell against spin-polarised states, in our DFT code (193 atoms): 545 s on 16 vCPUs (AMD EPYC).", "r²SCAN and HSE06 single points that test a closed shell against spin-polarised states, in our DFT code, 2 runs (73 atoms): 439 to 464 s each on 16 vCPUs (AMD EPYC)."]}